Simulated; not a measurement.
{"material": "amorphous SiO₂/largely crystalline HfO₂ with an oxide layer of C", "family": "dipole layers between amorphous silica and largely crystalline hafnia", "design": {"dopant": "C", "codopant": null, "share": 50}, "added_cations_1e14_per_cm2": {"C": 7.26}, "method": "Learned potentials made this structure. NEP89 quenched the two films, and PET-MAD relaxed them, and then, with every mass set to 25 u, melted the middle of the stack at 5000 K, held it at 3200 K for 4.5 ps, cooled it to 1400 K in 9 ps and then to 100 K, and relaxed it. r²SCAN at 500 eV (PAW, Γ point, dipole correction) then relaxed it for up to 12 steps, towards 0.12 eV/Å. Atoms tagged 0 stayed where the potentials put them, and those tagged 2 moved as one body. The undoped stacks' and crystalline oxides' values were calculated beforehand in the DFT code, with the same PAW files. A threshold shift is the vacuum step of a blank, which is the same stack with a layer of HfO₂, less this stack's. In trials with C alone, no chain of bonds joined the silica to the hafnia in 12 of 16 cells. The shift of such a cell is that of two separate faces with the oxide between them, and not of a bonded gate stack. About half of the carbon was free CO₂.", "check_against_measurements": "This method missed its check: for six elements, differences between mean shifts were 0.32 V off, where 0.25 was allowed and predicting no change gives 0.44. That supports a large change's direction, and not its size. The other quantities are unchecked. No measured shift was compared for C.", "limits": "There is no silicon channel, gate metal or fixed charge, and the layer was put at the interface by hand. The potentials have no explicit long-range electrostatics. PET-MAD's energies favour large dipoles more than r²SCAN's do, so it probably exaggerates differences between layers. The slab's free faces can set its gap. The melt's height is fixed by an assumed volume for each oxide, which the added thickness mostly repeats.", "note": "This is one small glass. Its step scatters from glass to glass by 0.6 to 1.2 V, depending on the layer, so only the mean of many is a prediction. A state's shares are as the DFT code divides it among the atoms, and another division would give other shares.", "zero_of_the_shifts": "The blank only adds HfO₂ to HfO₂, which should shift nothing, yet its vacuum step lies 0.26 ± 0.05 V from that of the stack with no layer, for an unknown cause. So the zero of these shifts is unsure by about that much, and those from the blank were mostly more negative than the measured ones.", "r2SCAN": {"vacuum_step_hafnia_less_silica_eV": 0.505, "slab_gap_eV": 3.713, "highest_filled_state_shares": {"O": 0.94, "Si": 0.0, "Hf": 0.06, "C": 0.0}, "lowest_empty_state_shares": {"O": 0.72, "Si": 0.27, "Hf": 0.0, "C": 0.01}, "threshold_shift_V": -1.781, "largest_force_left_eV_per_angstrom": 1.755, "dopants": {"C": {"effective_coordination_number": 2.31, "oxygen_bond_angstrom": 1.215, "share_of_its_oxygens_on_Si": 0.21, "share_of_its_oxygens_on_Hf": 0.21}}, "Si_O_Si_bridges": 46, "oxygens_on_one_Si": 4, "O_O_bonds": 0}, "structure_from_the_learned_potentials": {"cell_angstrom": [10.5, 10.5, 30.0], "elements": "O O O O O O Si O Si Si Si O O O O O Si Si Si O O O O O O Si Si Si O O O Si O O O O Si O O O O Si O O O O Si Si O O Si Si O O Si O O O O O Si Si Si Si O O O Si O O O Si O O Hf O O Hf Hf Hf O O O Hf O O O O Hf O O O Hf O O Hf O O O O Hf O Hf O O Hf O O O O O O Hf Hf Hf O Hf Hf O O O Hf Hf O Hf O O O Hf O Hf O O O O O O O O Hf Hf O O Hf O O C O O C O C C O O O C O C O C C O O O O O O", "tags": "010001100100101110101101100111011110100001101111011100001100000110101010222211121121122122122121222111221222211122111111122211121211212121222211111111111111111111111111", "positions_angstrom": [[2.609, 7.785, 8.142], [9.785, 6.138, 11.514], [5.663, 5.964, 8.359], [4.306, 8.141, 6.194], [8.296, 1.01, 6.03], [7.641, 4.703, 11.136], [9.463, 10.171, 12.109], [8.242, 5.737, 7.354], [5.286, 4.387, 8.292], [2.255, 6.114, 13.767], [10.488, 8.053, 6.308], [6.395, 3.799, 7.283], [3.571, 2.738, 11.585], [2.153, 3.563, 5.574], [5.473, 3.824, 9.8], [1.349, 9.914, 9.161], [2.251, 3.616, 11.866], [8.825, 5.439, 5.867], [1.286, 8.295, 8.938], [3.838, 4.085, 7.631], [4.299, 0.943, 9.934], [1.27, 7.12, 13.019], [0.274, 1.742, 5.863], [6.985, 2.233, 11.249], [5.238, 0.658, 12.353], [6.728, 1.001, 6.36], [0.624, 3.317, 6.108], [1.471, 1.056, 13.21], [7.99, 6.696, 9.576], [9.713, 0.111, 10.586], [6.477, 1.127, 7.988], [5.58, 0.32, 9.112], [2.602, 4.892, 12.813], [6.615, 10.34, 10.269], [5.561, 4.208, 12.485], [6.797, 8.0, 7.378], [0.541, 3.611, 9.308], [1.538, 8.068, 5.79], [9.853, 0.628, 8.058], [2.889, 5.972, 6.118], [6.051, 10.086, 5.936], [0.246, 7.395, 11.768], [0.712, 2.031, 9.693], [4.785, 4.361, 5.214], [2.616, 0.433, 12.213], [1.605, 4.174, 10.461], [3.925, 1.159, 11.512], [0.196, 0.535, 9.394], [9.567, 6.902, 5.57], [9.67, 4.425, 9.58], [6.726, 0.696, 11.659], [8.789, 5.518, 10.404], [9.976, 4.324, 5.538], [4.895, 9.647, 8.258], [7.15, 6.618, 8.171], [6.222, 2.207, 5.377], [6.807, 7.914, 12.513], [1.103, 7.664, 10.416], [7.487, 4.775, 5.104], [0.604, 3.731, 7.662], [3.409, 4.463, 6.096], [5.507, 8.925, 6.94], [6.265, 3.812, 5.663], [6.375, 3.73, 11.165], [1.87, 0.731, 14.808], [0.049, 7.833, 7.959], [0.015, 0.407, 13.088], [2.859, 7.511, 6.558], [1.342, 2.636, 12.837], [9.984, 9.557, 5.958], [7.952, 0.08, 12.522], [9.77, 0.587, 6.451], [8.852, 3.665, 22.881], [1.859, 8.916, 22.888], [7.102, 10.329, 23.367], [3.602, 1.27, 24.896], [1.822, 2.089, 19.191], [3.462, 0.75, 19.521], [1.836, 3.502, 20.743], [5.354, 2.416, 24.469], [7.035, 2.448, 20.786], [9.03, 5.304, 15.449], [3.608, 8.961, 24.847], [0.168, 0.962, 19.553], [5.522, 7.241, 19.437], [1.856, 6.194, 23.079], [7.105, 6.52, 24.891], [10.224, 7.006, 17.736], [7.104, 5.079, 23.365], [1.855, 3.666, 22.884], [1.835, 4.941, 19.271], [5.357, 3.663, 22.882], [3.604, 10.328, 23.37], [8.246, 7.316, 19.809], [8.854, 8.914, 22.885], [7.062, 5.83, 19.337], [0.106, 6.52, 24.893], [5.353, 0.942, 23.081], [7.105, 1.271, 24.891], [9.118, 1.998, 19.126], [0.66, 8.696, 17.729], [7.395, 5.719, 17.039], [8.853, 2.417, 24.466], [3.606, 3.711, 24.841], [3.555, 7.559, 20.924], [1.856, 7.665, 24.471], [1.855, 0.943, 23.08], [0.104, 1.271, 24.894], [3.606, 6.518, 24.892], [3.809, 2.323, 20.7], [5.227, 4.716, 19.163], [3.572, 4.882, 21.192], [0.104, 10.33, 23.369], [3.605, 5.079, 23.365], [8.963, 8.877, 20.721], [0.155, 10.126, 21.234], [5.437, 3.518, 20.824], [3.623, 6.107, 19.493], [7.609, 1.06, 16.22], [9.76, 9.597, 18.906], [0.134, 4.782, 21.209], [5.355, 7.666, 24.467], [1.854, 2.416, 24.469], [0.104, 8.962, 24.844], [5.293, 8.88, 20.637], [3.506, 10.102, 21.224], [7.003, 5.026, 21.176], [8.854, 0.94, 23.079], [1.852, 8.658, 20.783], [5.353, 8.914, 22.882], [8.876, 3.282, 20.657], [7.125, 9.659, 21.15], [5.355, 6.191, 23.076], [0.167, 2.279, 21.121], [7.102, 8.962, 24.841], [3.538, 6.745, 14.695], [7.104, 3.713, 24.843], [1.862, 9.984, 19.145], [0.102, 3.713, 24.84], [0.104, 5.081, 23.366], [8.855, 7.666, 24.47], [8.855, 6.193, 23.079], [0.133, 7.535, 20.884], [0.081, 6.049, 19.477], [7.126, 8.584, 16.085], [1.796, 5.696, 15.372], [5.688, 7.661, 12.361], [3.863, 1.486, 17.324], [8.897, 4.791, 19.234], [7.102, 1.941, 16.769], [5.033, 10.144, 19.157], [8.202, 5.498, 16.216], [1.402, 10.49, 15.83], [3.394, 6.264, 16.938], [0.776, 0.52, 16.773], [3.228, 3.285, 16.016], [8.242, 8.845, 16.062], [1.668, 9.232, 15.875], [6.229, 4.344, 13.733], [9.789, 8.602, 12.227], [3.537, 2.396, 16.666], [2.958, 6.24, 15.806], [6.586, 3.286, 14.271], [1.895, 7.495, 18.992], [6.563, 2.8, 17.338], [6.346, 5.5, 14.149], [4.56, 7.459, 12.164], [9.387, 9.075, 16.035]]}, "structure_after_r2SCAN": {"cell_angstrom": [10.5, 10.5, 30.0], "elements": "O O O O O O Si O Si Si Si O O O O O Si Si Si O O O O O O Si Si Si O O O Si O O O O Si O O O O Si O O O O Si Si O O Si Si O O Si O O O O O Si Si Si Si O O O Si O O O Si O O Hf O O Hf Hf Hf O O O Hf O O O O Hf O O O Hf O O Hf O O O O Hf O Hf O O Hf O O O O O O Hf Hf Hf O Hf Hf O O O Hf Hf O Hf O O O Hf O Hf O O O O O O O O Hf Hf O O Hf O O C O O C O C C O O O C O C O C C O O O O O O", "tags": "010001100100101110101101100111011110100001101111011100001100000110101010222211121121122122122121222111221222211122111111122211121211212121222211111111111111111111111111", "positions_angstrom": [[2.609, 7.785, 8.142], [9.786, 6.155, 11.483], [5.663, 5.964, 8.359], [4.306, 8.141, 6.194], [8.296, 1.01, 6.03], [7.613, 4.742, 11.155], [9.384, 10.203, 12.058], [8.242, 5.737, 7.354], [5.286, 4.387, 8.292], [2.289, 6.222, 13.553], [10.488, 8.053, 6.308], [6.395, 3.799, 7.283], [3.547, 2.867, 11.434], [2.153, 3.563, 5.574], [5.476, 3.834, 9.796], [1.342, 9.942, 9.151], [2.224, 3.756, 11.651], [8.825, 5.439, 5.867], [1.285, 8.321, 8.928], [3.838, 4.085, 7.631], [4.287, 1.043, 9.817], [1.231, 7.234, 12.963], [0.274, 1.742, 5.863], [7.044, 2.219, 11.128], [5.159, 0.814, 12.27], [6.728, 1.001, 6.36], [0.624, 3.317, 6.108], [1.379, 1.257, 12.939], [7.973, 6.711, 9.578], [9.612, 0.08, 10.511], [6.477, 1.127, 7.988], [5.564, 0.334, 9.089], [2.593, 5.039, 12.551], [6.533, 10.319, 10.278], [5.6, 4.066, 12.494], [6.797, 8.0, 7.378], [0.478, 3.621, 9.275], [1.538, 8.068, 5.79], [9.853, 0.628, 8.058], [2.889, 5.972, 6.118], [6.051, 10.086, 5.936], [0.191, 7.452, 11.735], [0.634, 2.058, 9.73], [4.785, 4.361, 5.214], [2.512, 0.583, 11.959], [1.615, 4.294, 10.239], [3.871, 1.284, 11.373], [0.169, 0.546, 9.402], [9.567, 6.902, 5.57], [9.601, 4.42, 9.563], [6.673, 0.728, 11.632], [8.769, 5.534, 10.409], [9.976, 4.324, 5.538], [4.895, 9.647, 8.258], [7.15, 6.618, 8.171], [6.222, 2.207, 5.377], [6.687, 7.7, 12.542], [1.075, 7.706, 10.4], [7.487, 4.775, 5.104], [0.604, 3.731, 7.662], [3.409, 4.463, 6.096], [5.507, 8.925, 6.94], [6.265, 3.812, 5.663], [6.41, 3.701, 11.122], [1.849, 1.125, 14.507], [0.049, 7.833, 7.959], [-0.04, 0.535, 12.921], [2.859, 7.511, 6.558], [1.228, 2.817, 12.532], [9.984, 9.557, 5.958], [7.866, 0.069, 12.5], [9.77, 0.587, 6.451], [8.769, 3.824, 22.033], [1.776, 9.075, 22.04], [7.019, 10.489, 22.518], [3.519, 1.429, 24.047], [1.744, 2.255, 18.321], [3.366, 0.908, 18.684], [1.758, 3.658, 19.882], [5.271, 2.576, 23.621], [6.954, 2.54, 19.986], [8.493, 5.196, 14.782], [3.525, 9.12, 23.998], [0.073, 1.124, 18.672], [5.5, 7.403, 18.718], [1.772, 6.353, 22.23], [7.022, 6.68, 24.042], [10.105, 7.13, 16.892], [7.021, 5.239, 22.517], [1.772, 3.825, 22.036], [1.763, 5.122, 18.456], [5.274, 3.822, 22.034], [3.52, 10.488, 22.522], [8.266, 7.388, 19.002], [8.771, 9.073, 22.036], [6.995, 5.978, 18.445], [0.023, 6.68, 24.044], [5.27, 1.102, 22.232], [7.022, 1.43, 24.043], [8.994, 2.13, 18.299], [0.512, 8.807, 16.969], [7.008, 5.855, 16.381], [8.77, 2.577, 23.618], [3.522, 3.871, 23.992], [3.468, 7.754, 20.105], [1.773, 7.824, 23.622], [1.772, 1.103, 22.232], [0.021, 1.431, 24.045], [3.523, 6.678, 24.043], [3.726, 2.489, 19.842], [5.145, 4.868, 18.376], [3.489, 5.019, 20.388], [0.021, 10.49, 22.521], [3.522, 5.239, 22.516], [8.879, 9.004, 19.898], [0.058, 10.29, 20.384], [5.387, 3.648, 19.998], [3.578, 6.257, 18.75], [7.689, 0.945, 16.031], [9.627, 9.719, 18.098], [0.045, 4.936, 20.37], [5.272, 7.825, 23.618], [1.771, 2.576, 23.62], [0.02, 9.121, 23.996], [5.209, 9.07, 19.8], [3.42, 10.291, 20.383], [6.964, 5.114, 20.331], [8.771, 1.1, 22.23], [1.756, 8.831, 19.953], [5.27, 9.074, 22.033], [8.772, 3.433, 19.83], [7.045, 9.797, 20.298], [5.272, 6.351, 22.228], [0.09, 2.441, 20.243], [7.019, 9.122, 23.993], [3.666, 6.868, 14.293], [7.021, 3.873, 23.994], [1.779, 10.145, 18.321], [0.018, 3.872, 23.991], [0.021, 5.24, 22.518], [8.772, 7.825, 23.621], [8.772, 6.352, 22.23], [0.068, 7.692, 20.085], [-0.058, 6.203, 18.664], [7.017, 8.673, 15.467], [2.022, 5.809, 15.172], [5.645, 7.446, 12.093], [3.87, 1.646, 16.45], [8.814, 4.896, 18.397], [7.093, 1.784, 16.557], [4.941, 10.313, 18.296], [7.402, 5.375, 15.278], [1.297, 10.745, 15.368], [3.744, 6.472, 16.522], [0.484, 0.666, 16.208], [3.707, 3.431, 14.986], [8.134, 8.905, 15.322], [1.66, 9.53, 15.266], [6.312, 4.003, 13.667], [9.71, 8.638, 12.185], [3.775, 2.554, 15.73], [3.2, 6.387, 15.455], [6.895, 2.985, 14.012], [1.761, 7.657, 18.166], [6.422, 2.621, 17.016], [6.215, 5.149, 14.3], [4.608, 7.203, 11.617], [9.267, 9.14, 15.151]]}, "run_times": ["melt and quench of 2 cells with the learned potential PET-MAD, 64 runs (168 atoms): 2,936 to 5,599 s each on 4 vCPUs (AMD EPYC).", "r²SCAN relaxation, 125 runs (168 atoms): 223 to 1,000 s each on 16 vCPUs (AMD EPYC, Intel Xeon).", "HSE06 single point, 3 runs (168 atoms): 396 to 629 s each on 16 vCPUs (AMD EPYC).", "r²SCAN relaxation (168 atoms): 431 s on 16 vCPUs (AMD EPYC)."]}